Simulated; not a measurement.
{"formula": "Cs3VO2S2", "space_group": "Imm2", "property": "band gap", "method": {"name": "HSE06, without phonons or spin–orbit coupling, but for the values that name the coupling", "program": "dft", "known_error": "In our tests on 25 oxides of early transition metals to which it gave 2 to 4 eV, HSE06 missed the measured gap, mostly an edge of absorption, by 0.4 eV on average, and was usually too wide."}, "notes": ["HSE06's band edges were sought on its k-mesh, at points where the ground state's bands lie at or near their edges, and where its own levels pointed to a narrower gap. So a place that symmetry doesn't fix is usually taken from those bands, and is only rough.", "Coordinates of k are in the reciprocal axes of the conventional cell."], "caution": "The crystal's structure or ground state is in some doubt; see the notes after the results.", "structure": {"cell": {"a": 6.683, "b": 10.398, "c": 7.057}, "sites": [["Cs", "2a", 0, 0, 0], ["Cs", "4d", 0, 0.2375, 0.552], ["V", "2b", 0, 0.5, 0.9256], ["O", "4c", 0.2963, 0, 0.2895], ["S", "4d", 0, 0.3251, 0.1023]], "relaxed_in": "r²SCAN+rVV10", "starting_structure": "a calculated one, made by putting other elements into a structure from the Materials Project or the Crystallography Open Database and relaxing it with the learned potential PET-OMat"}, "values": {"band_gap_eV": 3.46, "gap_type": "indirect", "valence_top_at": "near k = (0.12, 0, 0.01)", "conduction_bottom_at": "zone-boundary point k = (0, 1, 0)", "least_direct_gap_eV": 3.52, "least_direct_gap_at": "zone-boundary point k = (0, 1, 0)", "band_gap_with_spin_orbit_eV": 3.46}, "ground_state": {"method": "r²SCAN+rVV10", "program": "dft", "energy_above_hull_meV_per_atom": 76, "band_gap_eV": 2.65, "magnetic_order": "none"}, "notes_on_the_results": {"notes": ["Spin–orbit coupling doesn't change the gap in r²SCAN on this structure, and so is taken not to change HSE06's.", "The remaining notes are on the crystal's structure and ground state.", "The crystal's relaxation moved far from the starting structure."]}, "run_times": {"this_property": ["HSE06 single point with band energies (8 atoms, 48 k-points, bands at 5 k-points): 17 s on 16 vCPUs (AMD EPYC).", "r²SCAN single point, 2 runs (8 atoms): 12 s (48 k-points) and 32 s (180 k-points) on 4 vCPUs (Intel Xeon).", "r²SCAN single point with band energies, 3 runs (8 atoms, 48 k-points): from 9 s (bands at 11 k-points) to 26 s (bands at 57 k-points) on 4 vCPUs (Intel Xeon), summing to 52 s.", "r²SCAN+SOC single point with band energies (8 atoms, 48 k-points, with a search for the band edges over many further k-points): 35 s on 16 vCPUs (Intel Xeon).", "Together these used 20 vCPU-minutes.", "Of these, the runs added for a study of the band edges with spin–orbit coupling (methods run: r²SCAN, r²SCAN+SOC) used 16 vCPU-minutes.", "A calculation may also rest on runs that weren't added for it."]}}